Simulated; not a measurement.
{"formula": "Sr3MnN4", "space_group": "P1", "property": "relaxed structure and formation energy", "method": {"name": "r²SCAN", "program": "dft", "known_error": "On magnetic metals in our tests, it missed measured formation enthalpies by 0.08 eV per atom and volumes by 2% on average. Its competing phases and elements may have used one too. Put on one zero, their energies agreed within 0.13 meV per atom in nine of ten, but about one magnetic run in fifty ended in another state."}, "notes": ["A learned potential took the relaxation's first steps, and DFT finished it. No distortion of lower symmetry was looked for, except any that an order of spins or orbitals brings, so the crystal may be unstable against one.", "The hull is built from a list of measured and predicted phases of these elements, in the same method. Most of those were relaxed by a learned potential and then loosely by DFT, which in a few left the potential's cell as it was.", "In our tests the cohesive energies of 22 transition metals missed by 0.4 eV per atom on average, and a compound carries its elements' errors in proportion.", "A label such as Sr1 counts that element's sites, in the structure's order.", "The formation energy is relative to fcc Sr (ferromagnetic in r²SCAN, unlike the real metal; the moments lower that metal by about 8 meV per Sr atom), antiferromagnetic δ-Mn (lower in r²SCAN than its usual form) and N₂ molecules.", "Our list of phases has no other structure of this formula, so none was compared.", "r²SCAN can give a metal moments that are too large, or that the real one lacks, and can choose the wrong order."], "caution": "Some of these results are doubtful; see the notes after them.", "values": {"formation_energy_eV_per_atom": -0.786, "energy_above_hull_meV_per_atom": 84, "cohesive_energy_eV_per_atom": 4.26, "band_gap_eV": 0.0, "states_at_fermi_level_per_eV_per_atom": 0.25, "unenhanced_sommerfeld_coefficient_mJ_per_K2_per_mol_of_atoms": 0.58, "density_g_per_cm3": 4.7, "volume_Å3_per_atom": 16.5, "magnetic_order": "ferromagnetic", "kind_of_order_is_decided_in_this_method": false, "net_moment_μB_per_formula_unit": 1.0, "dimensions_of_bonding": 3, "is_polar": true, "nearest_neighbours_Å": {"Mn–N": 1.66, "Sr–N": 2.44}, "neighbours": {"Sr1": "7 N at 2.55 to 2.89 Å", "Sr2": "8 N (3 at 2.53 to 2.66 and 5 at 3.06 to 3.30 Å) [1 more N at 3.46 Å]", "Sr3 and Sr7": "7 N at 2.58 to 3.06 Å", "Sr4": "7 N at 2.46 to 3.15 Å and 1 Mn at 3.07 Å", "Sr5": "6 N at 2.55 to 3.10 Å and 1 Mn at 3.02 Å [1 more N at 3.58 Å]", "Sr6": "7 N (6 at 2.60 to 2.82 and 1 at 3.32 Å), 2 Mn at 3.15 and 3.27 Å and 2 Sr at 3.32 and 3.42 Å [1 more N at 3.74 Å]", "Sr8": "6 N at 2.44 to 3.07 Å", "Sr9": "6 N (5 at 2.50 to 2.69 and 1 at 3.08 Å)", "Sr10": "5 N at 2.45 to 2.76 Å", "Sr11": "5 N at 2.49 to 2.64 Å", "Sr12": "7 N at 2.58 to 2.89 Å", "Mn1, Mn2 and Mn3": "4 N at 1.66 to 1.82 Å [MnN₄ tetrahedron, angles 101 to 117°]", "Mn4": "4 N at 1.67 to 1.76 Å [MnN₄ tetrahedron, angles 106 to 113°]", "N1, N10, N14 and N16": "1 Mn at 1.66 to 1.70 Å and 4 Sr at 2.53 to 2.92 Å", "N2, N9 and N13": "1 Mn at 1.75 to 1.77 Å and 5 Sr (4 at 2.45 to 2.81 and 1 at 2.99 to 3.22 Å)", "N3, N4, N5, N6 and N11": "1 Mn at 1.71 to 1.81 Å and 5 Sr at 2.44 to 2.91 Å", "N7 and N15": "1 Mn at 1.72 to 1.82 Å and 6 Sr at 2.52 to 3.32 Å", "N8": "1 Mn at 1.73 Å and 5 Sr (2 at 2.49 to 2.61 and 3 at 3.06 to 3.30 Å)", "N12": "1 Mn at 1.74 Å and 5 Sr at 2.50 to 3.06 Å"}, "shortest_distances_of_other_pairs_Å": {"Sr–Mn": 3.0, "Sr–Sr": 3.18}, "lowest_mixture_of_other_formulas": [{"formula": "Sr2MnN3", "space_group": "P-1", "share_of_atoms": 0.562, "formation_energy_eV_per_atom": -0.923, "structure_is_by_analogy": true}, {"formula": "Sr5MnN5", "space_group": "C2/m", "share_of_atoms": 0.344, "formation_energy_eV_per_atom": -0.842, "structure_is_by_analogy": true}, {"formula": "SrN2", "space_group": "I4/mmm", "share_of_atoms": 0.094, "formation_energy_eV_per_atom": -0.654, "structure_is_from": "the Materials Project"}], "energy_above_that_mixture_meV_per_atom": 84}, "structure": {"cell": {"a": 6.417, "b": 9.005, "c": 9.313, "alpha": 83.87, "beta": 80.85, "gamma": 88.02}, "sites": [["Sr", "1a", 0, 0, 0], ["Sr", "1a", 0.0079, 0.5265, 0.4703], ["Sr", "1a", 0.0705, 0.8985, 0.4165], ["Sr", "1a", 0.2266, 0.4798, 0.8479], ["Sr", "1a", 0.2604, 0.2518, 0.2458], ["Sr", "1a", 0.3564, 0.9056, 0.7235], ["Sr", "1a", 0.4639, 0.7052, 0.127], ["Sr", "1a", 0.5267, 0.2759, 0.5949], ["Sr", "1a", 0.6126, 0.9796, 0.3387], ["Sr", "1a", 0.7411, 0.3376, 0.8705], ["Sr", "1a", 0.7667, 0.3693, 0.2361], ["Sr", "1a", 0.8331, 0.7416, 0.7709], ["Mn", "1a", 0.0573, 0.1656, 0.5848], ["Mn", "1a", 0.4894, 0.0596, 0.0227], ["Mn", "1a", 0.5033, 0.6283, 0.5507], ["Mn", "1a", 0.9827, 0.6533, 0.0897], ["N", "1a", 0.0757, 0.3229, 0.6677], ["N", "1a", 0.1247, 0.5165, 0.1843], ["N", "1a", 0.1483, 0.7423, 0.9463], ["N", "1a", 0.2353, 0.6908, 0.5924], ["N", "1a", 0.3126, 0.1074, 0.4931], ["N", "1a", 0.3179, 0.9773, 0.1759], ["N", "1a", 0.361, 0.192, 0.9203], ["N", "1a", 0.5287, 0.5154, 0.4095], ["N", "1a", 0.58, 0.5184, 0.7035], ["N", "1a", 0.6027, 0.9222, 0.9285], ["N", "1a", 0.6729, 0.1575, 0.1023], ["N", "1a", 0.6773, 0.7751, 0.5307], ["N", "1a", 0.8033, 0.5568, 0.0105], ["N", "1a", 0.8655, 0.7803, 0.1954], ["N", "1a", 0.9076, 0.2005, 0.4338], ["N", "1a", 0.9765, 0.016, 0.6976]], "relaxed_in": "r²SCAN", "before_relaxation": {"source": "a guess, made by putting other elements into a known structure and scaling its cell", "space_group": "Pmn2_1", "cell": {"a": 7.793, "b": 6.923, "c": 5.566}, "sites": [["Sr", "2a", 0, 0.139, 0], ["Sr", "4b", 0.2427, 0.334, 0.4972], ["Mn", "2a", 0, 0.826, 0.5394], ["N", "2a", 0, 0.0885, 0.4687], ["N", "2a", 0, 0.8148, 0.8663], ["N", "4b", 0.1991, 0.7011, 0.4486]]}}, "notes_on_the_results": {"notes": ["The states at the Fermi level are averaged over about 0.1 eV. Its bands overlap so little that this average may be what gives it most of them, so they and the Sommerfeld coefficient are only rough.", "The crystal's relaxation began in space group Pmn2_1 with 16 atoms in the primitive cell, and didn't keep that symmetry.", "Through its 5 to 8 N, each Sr shares faces with 0 to 5 Sr and 0 to 1 Mn, edges with 3 to 8 Sr and 0 to 3 Mn, and corners with 5 to 11 Sr and 1 to 4 Mn. Through its 4 N, each Mn shares a face with 1 Sr, edges with 4 to 6 Sr, and corners with 5 to 8 Sr.", "The magnetic order is undecided, since an order that lay near or below parallel spins in rougher runs has no final run on this structure.", "It has no gap, as the valence and conduction bands overlap, by at least 0.04 eV.", "Without a U, r²SCAN may turn an insulating nitride with moments into a metal: in our tests HSE06 opened a gap of over 0.3 eV in 12 of 40 such metals."]}, "run_times": {"relaxation_and_ground_state": ["The learned potential PET-OMat, first guess at the structure, which DFT may not use (16 atoms): 13 s on 4 vCPUs (Intel Xeon).", "r²SCAN single point, 2 runs (16 atoms): 28 s (160 k-points, light settings) and 32 s (36 k-points, spin-polarised) on 4 vCPUs (AMD EPYC).", "r²SCAN single point, 50 runs (spin-polarised): from 15 s (16 atoms, 160 k-points, light settings) to 6.8 min (64 atoms, 90 k-points) on 16 vCPUs (AMD EPYC), summing to 63 min.", "r²SCAN relaxation, 16 runs (spin-polarised): from 24 s (32 atoms, 36 k-points, 2 steps) to 8.8 min (64 atoms, 24 k-points, 21 steps) on 16 vCPUs (AMD EPYC), summing to 39 min.", "r²SCAN single point with band energies, 5 runs (32 atoms, 192 k-points, spin-polarised): from 3.3 min (bands at 15 k-points) to 5.5 min (bands at 250 k-points) on 16 vCPUs (AMD EPYC), summing to 22 min.", "Together these used 33 vCPU-hours."]}}